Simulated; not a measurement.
{"formula": "Zn(OH)2", "space_group": "P2_12_12_1", "property": "lattice thermal conductivity", "of": {"temperature_K": 600}, "method": {"name": "the phonons' Boltzmann equation with three-phonon, four-phonon and isotope scattering, and wave-like tunnelling between branches, on forces from r²SCAN", "program": "The DFT code, phono3py 4.13 and FourPhonon 1.3, with our own scripts for the force constants", "known_error": "In our tests near 300 K, some in PBEsol, crystals that were too anharmonic for this method or had imaginary modes came out at 0.3 to 4 times the measured value."}, "notes": ["An element's sites are numbered in the order in which the structure lists them.", "Wavevectors q are in the reciprocal axes of the conventional cell.", "The remaining notes are on the crystal's structure and ground state.", "The gap in r²SCAN is typically 20 to 30% too narrow, by our tests."], "caution": "Some of these results are doubtful; see the notes after them.", "structure": {"cell": {"a": 4.834, "b": 5.075, "c": 8.533}, "sites": [["Zn", "4a", 0.0717, 0.1471, 0.1238], ["O", "4a", 0.1155, 0.6176, 0.5789], ["O", "4a", 0.1759, 0.8175, 0.2238], ["H", "4a", 0.0325, 0.1391, 0.8427], ["H", "4a", 0.2487, 0.68, 0.1537]], "relaxed_in": "r²SCAN", "starting_structure": "a measured one, of the deuterated compound, from the Crystallography Open Database"}, "values": {"conductivity_W_per_m_K": null}, "ground_state": {"method": "r²SCAN", "program": "dft", "energy_above_hull_meV_per_atom": 0, "magnetic_order": "none"}, "notes_on_the_results": {"notes": ["The conductivity isn't settled, since in displacements as large as thermal motion's at 600 K the cubic forces are 32.5% of the harmonic ones, and we trust force constants of the lattice at rest only up to 30%. The fitted force constants give no imaginary phonon.", "The calculation gives its phonons a mean width of 11.0% of their frequencies, which is too wide for the method, whose limit is 8%. That width may be the method's error, since the crystal has stiff bonds, with phonons up to 3410 cm⁻¹, and where such bonds swing, as in a molecular ion, this method can overstate four-phonon scattering. Without four-phonon scattering, whose calculated rates are unsure once they are so high, the mean width would be 3.8%. The solution itself came to 2.79 W/(m K), as a mean over directions. That and the figures below may be far off, and count as no values. In our tests, crystals that were too anharmonic mostly came out at 0.4 to 0.9 times their measured conductivities, but CuI at 4 times. The force constants were fitted to the forces in 70 randomly displaced supercells, with Born charges found by perturbation theory with r²SCAN.", "By direction, the solution came to 2.65 W/(m K) along a, 2.67 along b and 3.05 along c.", "The heat capacity is 2.93 MJ/(m³ K). In displacements as large as classical thermal motion's, the cubic forces are 32% of the harmonic ones. The strongest bonds set that figure, which says little of a loosely held atom. Over all the modes, most of which carry little heat, the phonons' widths are on average 11.0% of their frequencies, and would be 3.8% without four-phonon scattering. Four-phonon collisions make 32% of the scattering of those that carry the heat.", "Half of the heat is carried by phonons below 44 cm⁻¹, and nine tenths below 95, in a spectrum that reaches 3410 and whose widest gap runs from 1164 to 3242. Half is carried by free paths of over 21 nm, in modes that hold 0.71% of the heat capacity. Half is carried by phonons that are faster than 2.1 km/s, and half by those that live longer than 9.1 ps. These medians follow whichever modes still carry the heat, so more scattering can raise them.", "By frequency, 41% of the heat is carried below 40 cm⁻¹, and from there, in steps of 20 cm⁻¹, the shares are 30, 15, 5, 3 and 2%, with 4% above 140. By branch, counted from the lowest at each wavevector, the first 6 carry 30, 32, 18, 6, 6 and 1%, and the other 54 together 7%.", "These are the 8 modes with the largest shares of the heat on this mesh of 315 wavevectors, each with its number of equivalent wavevectors, its frequency, speed and lifetime, and their joint share: branch 2 at q = (1/9, 0, 0), ×2, 22 cm⁻¹, 2.8 km/s, 55 ps, 4.1%; branch 2 at q = (0, 0, 1/5), ×2, 24 cm⁻¹, 2.9 km/s, 46 ps, 4.0%; branch 1 at q = (1/9, 1/7, 0), ×4, 26 cm⁻¹, 2.2 km/s, 34 ps, 3.1%; branch 2 at q = (1/9, 1/7, 1/5), ×8, 34 cm⁻¹, 2.3 km/s, 16 ps, 2.8%; branch 1 at q = (1/9, 1/7, 1/5), ×8, 30 cm⁻¹, 2.0 km/s, 19 ps, 2.7%; branch 3 at q = (0, 0, 1/5), ×2, 36 cm⁻¹, 4.4 km/s, 14 ps, 2.6%; branch 2 at q = (1/9, 0, 1/5), ×4, 25 cm⁻¹, 2.2 km/s, 31 ps, 2.6%; branch 3 at q = (1/9, 0, 0), ×2, 32 cm⁻¹, 4.1 km/s, 16 ps, 2.5%. The modes nearest Γ also stand for the longer waves that the mesh misses, so their shares, and those of the lowest frequencies, depend on the mesh. The four-phonon rates are sampled at random, so the lifetime and share of a mode that is scattered mostly that way can be far off.", "It would be 40% higher without four-phonon scattering, 1% higher with one isotope of each element, and the same by relaxation times, which treat every collision as resisting the flow. Tunnelling between modes gives 23% of it, or 0.65 W/(m K), which is left out of the shares of the heat above. Our own correction for the longest sound waves, which phono3py's mesh samples poorly, gives 13% of the conductivity. In grains of 100 nm, whose walls scatter every phonon, it is 2.25 W/(m K), or 81% as much. That includes 0.65 W/(m K) of tunnelling, which was calculated again with the walls' scattering added to the modes' widths. Of the heat in those grains, tunnelling aside, half is carried below 51 cm⁻¹ and nine tenths below 106, and the lowest three branches carry 74%. With tunnelling, the conductivity within such a grain is 2.07 W/(m K) along a, 2.24 along b and 2.43 along c. Tunnelling isn't calculated again for the mean values without four-phonon scattering and with one isotope of each element, but is held at 0.65 W/(m K).", "By the fitted force constants, the lowest optical mode at Γ is 57 cm⁻¹, moving the atoms mostly along b, with 61% of its kinetic energy on Zn and 37% on O (23% on O2 and 14% on O1); and the lowest mode of the waves that double the cell, at q = (0, 0, 1/2), is 41 cm⁻¹, moving the atoms mostly along b, with 65% of its kinetic energy on Zn and 33% on O (18% on O2 and 15% on O1). A mode can be low because its atoms are heavy, so these shares needn't show which atom is held most loosely.", "At 600 K its phonons are strongly damped. Heat then also shifts their frequencies, which is left out, and can change the value by a third or more. The widths and the four-phonon share may be too high, and the conductivity too low, since the crystal has stiff bonds, with phonons up to 3410 cm⁻¹, and where such bonds swing, as in a molecular ion, this method can overstate four-phonon scattering. Hydrogen's zero-point motion is large, and its effect on the force constants is left out. In our test, r²SCAN gave LiH 1.5 times its measured conductivity, and NaH 3 times a pressed pellet's.", "A separate calculation of its harmonic spectrum, by frozen waves, found no imaginary mode at its own wavevectors."]}, "run_times": {"this_property": ["Drawing of randomly displaced supercells: 2 s on 4 vCPUs (AMD EPYC).", "r²SCAN single point, 72 runs: from 5 s (80 atoms, 4 k-points) to 14 s (100 atoms, 2×2×2 k-mesh) on 16 vCPUs (AMD EPYC), summing to 10 min.", "r²SCAN single point, 2 runs (60 atoms, 6 k-points): 14 s each on 4 vCPUs (AMD EPYC).", "r²SCAN DFPT permittivity and Born charges with their ground state (20 atoms, 48 k-points, further k-points of its own for the field's response): 11 s on 16 vCPUs (AMD EPYC).", "phono3py and FourPhonon, phonon Boltzmann transport with three-phonon scattering and randomly sampled four-phonon processes, after a fit of force constants to given forces (20 atoms, 315 three-phonon q-points): 5.2 min on 16 vCPUs (AMD EPYC).", "Together these used 4.2 vCPU-hours."]}}